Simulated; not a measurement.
{"material": "YRuB2", "space_group": "Pnma (62)", "method": "Plane-wave PAW DFT in our DFT code, on a perfect, fully ordered crystal, which may really be disordered, or stable only at another pressure or temperature. The main method, r²SCAN, relaxed it at 0 K within its space group, and searched its primitive cell for a lower electronic or magnetic state. Its Fermi surface is in r²SCAN, PBEsol, LAK (the meta-GGA of Lebeda, Aschebrock and Kümmel), HSE06 and r²SCAN with spin–orbit coupling, all from that structure and any moments, with no further search. Spin–orbit coupling is left out unless it's named. The interpolated bands were cut into sheets at a row of energies, for a thermal mean at 295 K, and Chambers's formula was summed over the electrons' semiclassical orbits on them, without magnetic breakdown. Except in any section on phonons, the scattering isn't calculated. Every state is assumed to have either the same mean free path λ or the same relaxation time, whose size then cancels from the weak-field Hall coefficient. In r²SCAN and r²SCAN with spin–orbit coupling the sheets are the program's coarser ones, since the run with the usual ones failed. The Hall tensors for assumed scattering in r²SCAN and r²SCAN with spin–orbit coupling, at 295 K, and any bands' parts of them, come instead from further runs, in which our own code summed the weak-field limit of Chambers's formula over the sheets' triangles, with no orbits. Those sheets were cut at the usual accuracy.", "definitions": "The Hall tensor R is that of E = (R B) × J, and is negative for electrons. Its mean is a third of its trace. The Hall density is 1/|eR|, from that mean, and counts the carriers only for a single round pocket. ρλ is the resistivity times an equal path, and its mean is that of the mean conductivity. The Hall mobility is the size of the mean R over the mean resistivity, so in an anisotropic metal it mixes directions. It's left out where the anisotropy is extreme, or puts it above the mobility for every choice of axes. The ballistic conductance is per area of the named plane. x lies along a, y in the plane of a and b, and z at right angles to both.", "tests": "Our tests, as shares of a Hall tensor's largest component (or of 0.5e-10 m³/C, if that is more), for assumed scattering: in the main method, finer meshes and sheets moved about 4,000 metals' tensors at 0 K by a median 0.3%, about one in 100 by over 10%, and the worst by 56%. Our own sum over the triangles stands in for the orbits where the usual sheets failed, where ρλ differs over tenfold between directions, or where the tensors at 0 and 295 K lie very far apart. In PBEsol, VASP with BoltzTraP2 repeated 131 cells of up to 8 atoms within a median 2.5% for equal paths and 5% for equal times, though a tenth were over about 20% off, and the worst 73%. The finer settings moved the mean transverse magnetoresistance at 100 T nm by a median 0.3% of itself and up to 20%, where it's over 0.001%. HSE06's k-mesh is twice as coarse as the others', and neither it nor the phonons' meshes were tested.", "lab_check": "Our Hall coefficients missed their lab check, which was fixed beforehand for equal paths. In 15 nonmagnetic compounds at room temperature, two of them silicides and none an aluminide, the main method's differed from the measured ones by a median 59%, with one sign wrong, and 5 of 14 elements' signs were wrong too. For equal times the compounds' differed by 57%, with no sign wrong. With the phonons' own scattering they differed by 39%, with no sign wrong, in the 14 that gave a value. Most of the measurements are of films or were read off figures, and three doubtful ones were left out. Other studies of three of our worst misses, which we looked for only afterwards, differ from those used by up to tenfold and lie nearer to ours, so these figures may overstate our errors up to twofold.", "doubts": ["Some of these results are doubtful; see the notes after them."], "with_the_phonons'_scattering": "Its phonons weren't calculated, so its stability is unchecked too.", "Hall_coefficient_at_295_K_for_assumed_scattering_1e-10_m3_C": {"r²SCAN": {"equal_mean_free_paths": {"field along a": 2.63, "field along b": 5.93, "field along c": 3.48, "mean": 4.02}, "equal_relaxation_times": {"field along a": 5.49, "field along b": 6.64, "field along c": 5.19, "mean": 5.78}}, "PBEsol": {"equal_mean_free_paths": {"field along a": 2.37, "field along b": 4.52, "field along c": 3.29, "mean": 3.39}, "equal_relaxation_times": {"field along a": 5.63, "field along b": 5.57, "field along c": 5.13, "mean": 5.44}}, "LAK": {"equal_mean_free_paths": {"field along a": 2.88, "field along b": 6.59, "field along c": 4.05, "mean": 4.51}, "equal_relaxation_times": {"field along a": 5.45, "field along b": 7.19, "field along c": 6.04, "mean": 6.23}}, "HSE06": {"equal_mean_free_paths": {"field along a": 3.89, "field along b": 8.54, "field along c": 4.96, "mean": 5.8}, "equal_relaxation_times": {"field along a": 6.23, "field along b": 8.12, "field along c": 6.02, "mean": 6.79}}, "r²SCAN with spin–orbit coupling": {"equal_mean_free_paths": {"field along a": 2.69, "field along b": 6.72, "field along c": 2.55, "mean": 3.98}, "equal_relaxation_times": {"field along a": 7.73, "field along b": 8.42, "field along c": 4.95, "mean": 7.03}}}, "its_mean_for_equal_paths": {"sign": "All 5 methods with a value have it positive, though they share that assumption.", "range_across_methods_1e-10_m3_C": 2.41, "as_percent_of_their_mean_size": 56.0}, "from_that_mean": {"r²SCAN": {"sign": "as of holes", "Hall_density_1e22_per_cm3": 1.55, "Hall_density_per_atom": 0.193, "Hall_mobility_for_each_nm_of_path_cm2_V_s": 1.89}, "PBEsol": {"sign": "as of holes", "Hall_density_1e22_per_cm3": 1.84, "Hall_density_per_atom": 0.229, "Hall_mobility_for_each_nm_of_path_cm2_V_s": 1.66}, "LAK": {"sign": "as of holes", "Hall_density_1e22_per_cm3": 1.38, "Hall_density_per_atom": 0.172, "Hall_mobility_for_each_nm_of_path_cm2_V_s": 2.07}, "HSE06": {"sign": "as of holes", "Hall_density_1e22_per_cm3": 1.08, "Hall_density_per_atom": 0.134, "Hall_mobility_for_each_nm_of_path_cm2_V_s": 2.32}, "r²SCAN with spin–orbit coupling": {"sign": "as of holes", "Hall_density_1e22_per_cm3": 1.57, "Hall_density_per_atom": 0.195, "Hall_mobility_for_each_nm_of_path_cm2_V_s": 1.67}}, "by_band_in_r²SCAN_for_equal_paths": {"about": "The bands near the Fermi level, upwards in energy, but for those with next to no part. Two that a screw axis sticks together on a face of the zone count as one.", "bands": [{"percent_of_the_conductivity": 53.0, "part_of_the_mean_Hall_coefficient_1e-10_m3_C": 9.43}, {"percent_of_the_conductivity": 47.0, "part_of_the_mean_Hall_coefficient_1e-10_m3_C": -5.41}]}, "magnetoresistance": {"about": "The rise of the resistivity in a field, in % and to no finer than 0.001, for equal paths. It depends only on the field times the path. A mean is over fields and currents along x, y and z. These values have no lab check.", "transverse_mean": {"r²SCAN": {"100 T nm": 2.1, "1000 T nm": 65.0}, "PBEsol": {"100 T nm": 2.2, "1000 T nm": 64.0}, "LAK": {"100 T nm": 2.0, "1000 T nm": 62.0}, "HSE06": {"100 T nm": 1.9, "1000 T nm": 59.0}, "r²SCAN with spin–orbit coupling": {"100 T nm": 2.6, "1000 T nm": 77.0}}, "longitudinal_mean": {"r²SCAN": {"100 T nm": 1.1, "1000 T nm": 20.0}, "PBEsol": {"100 T nm": 1.1, "1000 T nm": 21.0}, "LAK": {"100 T nm": 1.0, "1000 T nm": 19.0}, "HSE06": {"100 T nm": 0.81, "1000 T nm": 16.0}, "r²SCAN with spin–orbit coupling": {"100 T nm": 0.85, "1000 T nm": 16.0}}, "in_r²SCAN_at_100_T_nm": {"field along x": {"current along x": 1.1, "current along y": 2.0, "current along z": 2.2}, "field along y": {"current along x": 2.1, "current along y": 1.1, "current along z": 2.4}, "field along z": {"current along x": 2.0, "current along y": 2.1, "current along z": 1.0}}}, "Fermi_surface": {"r²SCAN": {"rho_lambda_1e-16_ohm_m2": {"along a": 21.0, "along b": 19.3, "along c": 23.9, "mean": 21.3}, "mean_speed_1e5_m_s": 2.02, "ballistic_conductance_1e15_S_m2": {"(001)": 0.323, "(100)": 0.353, "(010)": 0.379, "(110)": 0.353, "(101)": 0.347, "(011)": 0.363, "(111)": 0.355}}, "PBEsol": {"rho_lambda_1e-16_ohm_m2": {"along a": 19.7, "along b": 19.2, "along c": 22.8, "mean": 20.4}, "mean_speed_1e5_m_s": 1.96, "ballistic_conductance_1e15_S_m2": {"(001)": 0.338, "(100)": 0.373, "(010)": 0.386, "(110)": 0.367, "(101)": 0.366, "(011)": 0.373, "(111)": 0.369}}, "LAK": {"rho_lambda_1e-16_ohm_m2": {"along a": 22.6, "along b": 19.3, "along c": 24.2, "mean": 21.8}, "mean_speed_1e5_m_s": 2.12, "ballistic_conductance_1e15_S_m2": {"(001)": 0.317, "(100)": 0.335, "(010)": 0.377, "(110)": 0.342, "(101)": 0.334, "(011)": 0.358, "(111)": 0.347}}, "HSE06": {"rho_lambda_1e-16_ohm_m2": {"along a": 24.5, "along b": 23.1, "along c": 28.0, "mean": 25.0}, "mean_speed_1e5_m_s": 2.58, "ballistic_conductance_1e15_S_m2": {"(001)": 0.277, "(100)": 0.304, "(010)": 0.323, "(110)": 0.296, "(101)": 0.294, "(011)": 0.306, "(111)": 0.3}}, "r²SCAN with spin–orbit coupling": {"rho_lambda_1e-16_ohm_m2": {"along a": 24.4, "along b": 21.6, "along c": 26.1, "mean": 23.9}, "mean_speed_1e5_m_s": 1.9, "ballistic_conductance_1e15_S_m2": {"(001)": 0.291, "(100)": 0.306, "(010)": 0.337, "(110)": 0.313, "(101)": 0.308, "(011)": 0.325, "(111)": 0.317}}}, "at_0_K": {"Hall_coefficient_1e-10_m3_C": {"r²SCAN": {"equal_mean_free_paths": {"field along a": 0.914, "field along b": 6.48, "field along c": 2.66, "mean": 3.35}, "equal_relaxation_times": {"field along a": 4.81, "field along b": 7.23, "field along c": 6.2, "mean": 6.08}}}, "largest_change_of_a_component_with_finer_meshes_and_sheets_in_r²SCAN": {"equal_mean_free_paths": {"1e-10_m3_C": 0.011, "percent_of_the_largest_component": 0.2}, "equal_relaxation_times": {"1e-10_m3_C": 0.004, "percent_of_the_largest_component": 0.1}}}, "copper_calculated_likewise": {"Hall_coefficient_at_295_K_1e-10_m3_C": {"with_the_phonons'_scattering": {"r²SCAN": -0.399, "PBEsol": -0.389, "RPBE": -0.477}, "equal_mean_free_paths": {"r²SCAN": -0.357, "PBEsol": -0.358, "LAK": -0.35, "HSE06": -0.375}, "equal_relaxation_times": {"r²SCAN": -0.452, "PBEsol": -0.453, "LAK": -0.444, "HSE06": -0.472}}, "transverse_magnetoresistance_at_100_T_nm_percent": {"r²SCAN": 0.027, "PBEsol": 0.027, "LAK": 0.027, "HSE06": 0.028}}, "structure_in_r²SCAN": {"conventional_cell": {"lengths_A": [5.9003, 5.3073, 6.3538], "angles_deg": [90.0, 90.0, 90.0]}, "primitive_vectors_A": [[5.9003, 0.0, 0.0], [0.0, 5.3073, 0.0], [0.0, 0.0, 6.3538]], "fractional_sites": [["Y", 0.0107, 0.25, 0.1633], ["Y", 0.4893, 0.75, 0.6633], ["Y", 0.9893, 0.75, 0.8367], ["Y", 0.5107, 0.25, 0.3367], ["Ru", 0.1815, 0.25, 0.6822], ["Ru", 0.3185, 0.75, 0.1822], ["Ru", 0.8185, 0.75, 0.3178], ["Ru", 0.6815, 0.25, 0.8178], ["B", 0.1302, 0.5847, 0.461], ["B", 0.3698, 0.4153, 0.961], ["B", 0.8698, 0.0847, 0.539], ["B", 0.6302, 0.9153, 0.039], ["B", 0.8698, 0.4153, 0.539], ["B", 0.6302, 0.5847, 0.039], ["B", 0.1302, 0.9153, 0.461], ["B", 0.3698, 0.0847, 0.961]]}, "notes_on_the_results": {"doubts": ["In HSE06 the program warned of a possible lower state, with a gap or unpaired spins, though true metals can get that warning too. None was searched for."]}, "run_times": ["r²SCAN relaxation of the crystal, with a search for lower electronic states, in our DFT code (16 atoms): 136 s on 32 vCPUs (AMD EPYC).", "r²SCAN Fermi sheets at 295 K, with their orbits in a magnetic field, in our DFT code, in which at least one calculation stopped for want of memory: 280 s on 16 vCPUs (Intel Xeon).", "r²SCAN Fermi sheets at 295 K, with their orbits in a magnetic field, in our DFT code (16 atoms): 79 s on 16 vCPUs (Intel Xeon).", "r²SCAN Fermi sheets at 0 K, with their orbits in a magnetic field, in our DFT code, 2 runs (16 atoms): 44 to 46 s each on 16 vCPUs (AMD EPYC, AMD EPYC 9755).", "PBEsol Fermi sheets at 295 K, with their orbits in a magnetic field, in our DFT code (16 atoms): 217 s on 16 vCPUs (AMD EPYC).", "LAK Fermi sheets at 295 K, with their orbits in a magnetic field, in our DFT code (16 atoms): 276 s on 16 vCPUs (AMD EPYC).", "HSE06 Fermi sheets at 295 K, with their orbits in a magnetic field, in our DFT code (16 atoms): 239 s on 16 vCPUs (Intel Xeon).", "r²SCAN with spin–orbit coupling Fermi sheets at 295 K, with their orbits in a magnetic field, in our DFT code, in which at least one calculation stopped for want of memory: 280 s on 16 vCPUs (Intel Xeon).", "r²SCAN with spin–orbit coupling Fermi sheets at 295 K, with their orbits in a magnetic field, in our DFT code (16 atoms): 164 s on 16 vCPUs (Intel Xeon).", "r²SCAN Fermi sheets at 295 K, for the sum over their triangles, in our DFT code (16 atoms): 219 s on 16 vCPUs (AMD EPYC 9755).", "r²SCAN with spin–orbit coupling Fermi sheets at 295 K, for the sum over their triangles, in our DFT code, 2 runs (16 atoms): 373 to 861 s each on 16 vCPUs (Intel Xeon)."]}